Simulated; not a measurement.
{"formula": "Nb5VRu2", "space_group": "I4/mmm", "property": "optical response and colour of a metal", "method": {"name": "r²SCAN", "program": "dft", "known_error": "In our tests on 21 metals, its reflectance near 633 nm missed the measured one by 4 percentage points in the median, but by 19 to 28 in copper, TiN and AuAl₂, and in an earlier test by 38 in VN."}, "notes": ["The spectrum is that of independent particles, without local fields or spin–orbit coupling. The free electrons' damping isn't calculated, but taken as 0.1 eV. The transitions between bands are smeared by 0.1 eV, and their lifetimes, which would smooth peaks and dips, are left out.", "A reflectance is a flat surface's at normal incidence, and the colour is that of its mirror reflection in daylight. They and ε are means over polarisations. The film is free-standing and has that mean ε, and the sunlight is AM1.5G. The sphere is far smaller than the wavelength, and a value for a range is a mean over photon energy.", "The lowest plasmon is taken as the first energy at which ε₁ rises through zero with an ε₂ under 2, or under 5 if that zero is sharp. The strongest peak of energy loss can lie far higher. Over 8 eV ε₁ often grazes zero, so the plasmon can be many eV wide, and another zero could have counted. Its energy hasn't been tested against measurement."], "structure": {"cell": {"a": 6.38, "c": 6.358}, "sites": [["Nb", "2a", 0, 0, 0], ["Nb", "8f", 0.25, 0.25, 0.25], ["V", "2b", 0, 0, 0.5], ["Ru", "4c", 0, 0.5, 0]], "relaxed_in": "r²SCAN", "starting_structure": "a calculated one from the Alexandria database"}, "values": {"unscreened_plasma_energy_of_free_electrons_eV": 5.5, "least_unscreened_plasma_energy_over_polarisations_eV": 5.22, "polarisation_of_plasmon_and_onset": "none, as they are those of the mean ε", "lowest_plasmon_eV": 10.79, "interband_onset_eV": null, "reflectance_percent": {"450 nm": 61, "550 nm": 68, "633 nm": 67, "650 nm": 68}, "permittivity_at_633_nm": {"ε1": -7.5, "ε2": 41}, "interband_ε2": {"0.5 eV": 90, "0.75 eV": 65, "1 eV": 47, "1.25 eV": 42, "1.5 eV": 48, "2 eV": 40, "3 eV": 20, "5 eV": 16}, "plasmonic_quality_−ε1/ε2_at_633_nm": 0.18, "colour_CIELAB": {"L*": 86, "a*": -1, "b*": 5, "C*": 5}, "sunlight_absorbed_by_an_opaque_piece_percent": 33, "daylight_through_a_10_nm_film_percent": 11, "width_of_hyperbolic_range_eV": 0.0, "absorption_of_a_small_sphere_in_water_um2_per_um3": {"400 to 700 nm": 9.7, "700 to 1350 nm": 3.0}, "mean_interband_ε2_from_800_to_2500_nm": 55}, "ground_state": {"method": "r²SCAN", "program": "dft", "energy_above_hull_meV_per_atom": 21, "magnetic_order": "none"}, "notes_on_the_results": {"notes": ["The free electrons' plasma energy is 5.50 eV (5.6 across c and 5.2 along c). The mean ε₁ first rises through zero at 1.20 eV, but with an ε₂ of 43 that is too damped to count as a plasmon. The lowest zero that is sharp, or has little loss, is the plasmon at 10.79 eV.", "Up to 8 eV, the mean ε₂ of the transitions between bands has a local peak of 20 at 4.2 eV. It is already over 1 at 0.3 eV, the lowest energy that is looked at, so no onset is given. A clear window, in which it stays under 1 just above the plasmon, is looked for only where the plasmon lies under 5 eV.", "The absorption of a small sphere of it in water has no strong, clear peak between 0.5 and 5 eV, but rises to 32 μm² per μm³ by 5 eV. The sphere's plasmon needs ε₁ near −3.5 and a small ε₂.", "From 3.72 eV to 4.07 eV, ε₁ is negative for one polarisation and positive for another, and that is the widest of several such stretches. But to count as hyperbolic it has to be larger in size than ε₂ in both, and no such range is 0.05 eV wide. Within that stretch it comes nearest at 3.91 eV, where ε is 1.9 + 19i across c and −1.5 + 15i along c."]}, "run_times": {"this_property": ["r²SCAN single point with independent-particle optics (8 atoms, 8×8×8 k-mesh, 136 bands, k·p interpolation between the k-points): 88 s on 4 vCPUs (AMD EPYC)."]}}